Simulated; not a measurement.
{"formula": "CsN2H5S2O6", "space_group": "P2_12_12_1", "property": "electric field gradients and quadrupole couplings", "method": {"name": "r²SCAN+rVV10", "program": "dft", "known_error": "In our tests on 74 crystals, 83 quadrupole couplings of various elements lay typically 10% from the measured ones, and within 25% four times in five, though small ones can be far off."}, "notes": ["The gradients are for atoms at rest. Vzz is the tensor's principal value of largest size. A coupling is the size of eQVzz/h, for the isotope's tabulated quadrupole moment Q (Stone, IAEA, INDC(NDS)-0833, 2021). A site's number counts its element's sites in the structure's order.", "Our tests had no ²H, and no ¹⁴N in a molecule. Where water or a CH₃, NH₃ or NH₄ group turns, a measured coupling is an average, and can be far smaller.", "The remaining notes are on the crystal's structure and ground state.", "The gap in r²SCAN+rVV10 is typically 20 to 30% too narrow, by our tests."], "values": {"sites": {"Cs": {"Vzz_1e21_V_per_m2": 2.38, "asymmetry": 0.36, "isotope": "133Cs", "quadrupole_coupling_size_MHz": 0.197, "highest_NQR_line_MHz": 0.042}, "N1": {"Vzz_1e21_V_per_m2": 2.43, "asymmetry": 0.35, "Vzz_axis": "along a (towards a neighbouring S)", "isotope": "14N", "quadrupole_coupling_size_MHz": 1.2, "highest_NQR_line_MHz": 1.01}, "N2": {"Vzz_1e21_V_per_m2": -8.43, "asymmetry": 0.4, "Vzz_axis": "at 66° to the line to its nearest atom, an H", "isotope": "14N", "quadrupole_coupling_size_MHz": 4.17, "highest_NQR_line_MHz": 3.54}, "H1": {"Vzz_1e21_V_per_m2": 3.37, "asymmetry": 0.15, "isotope": "2H", "quadrupole_coupling_size_MHz": 0.233, "highest_NQR_line_MHz": 0.184}, "H2": {"Vzz_1e21_V_per_m2": 2.15, "asymmetry": 0.02, "isotope": "2H", "quadrupole_coupling_size_MHz": 0.149, "highest_NQR_line_MHz": 0.112}, "H3": {"Vzz_1e21_V_per_m2": 2.57, "asymmetry": 0.03, "isotope": "2H", "quadrupole_coupling_size_MHz": 0.178, "highest_NQR_line_MHz": 0.135}, "H4": {"Vzz_1e21_V_per_m2": 2.61, "asymmetry": 0.03, "isotope": "2H", "quadrupole_coupling_size_MHz": 0.18, "highest_NQR_line_MHz": 0.136}, "H5": {"Vzz_1e21_V_per_m2": 3.15, "asymmetry": 0.15, "isotope": "2H", "quadrupole_coupling_size_MHz": 0.218, "highest_NQR_line_MHz": 0.171}, "S1": {"Vzz_1e21_V_per_m2": 2.47, "asymmetry": 0.47, "isotope": "33S", "quadrupole_coupling_size_MHz": 4.15, "highest_NQR_line_MHz": 2.15}, "S2": {"Vzz_1e21_V_per_m2": 7.01, "asymmetry": 0.16, "isotope": "33S", "quadrupole_coupling_size_MHz": 11.8, "highest_NQR_line_MHz": 5.91}, "O1": {"Vzz_1e21_V_per_m2": 12.8, "asymmetry": 0.13, "isotope": "17O", "quadrupole_coupling_size_MHz": 7.91, "highest_NQR_line_MHz": 2.36}, "O2": {"Vzz_1e21_V_per_m2": 12.9, "asymmetry": 0.14, "isotope": "17O", "quadrupole_coupling_size_MHz": 7.96, "highest_NQR_line_MHz": 2.38}, "O3": {"Vzz_1e21_V_per_m2": 12.5, "asymmetry": 0.12, "isotope": "17O", "quadrupole_coupling_size_MHz": 7.71, "highest_NQR_line_MHz": 2.31}, "O4": {"Vzz_1e21_V_per_m2": 11.9, "asymmetry": 0.26, "isotope": "17O", "quadrupole_coupling_size_MHz": 7.35, "highest_NQR_line_MHz": 2.18}, "O5": {"Vzz_1e21_V_per_m2": 12.3, "asymmetry": 0.18, "isotope": "17O", "quadrupole_coupling_size_MHz": 7.64, "highest_NQR_line_MHz": 2.28}, "O6": {"Vzz_1e21_V_per_m2": 12.2, "asymmetry": 0.2, "isotope": "17O", "quadrupole_coupling_size_MHz": 7.55, "highest_NQR_line_MHz": 2.25}}}, "structure": {"cell": {"a": 5.164, "b": 6.158, "c": 24.37}, "sites": [["Cs", "4a", 0.0908, 0.025, 0.3434], ["N", "4a", 0.0183, 0.9932, 0.5411], ["N", "4a", 0.0646, 0.4948, 0.7671], ["H", "4a", 0.041, 0.6378, 0.7465], ["H", "4a", 0.0664, 0.0586, 0.5796], ["H", "4a", 0.0799, 0.8332, 0.5382], ["H", "4a", 0.0956, 0.087, 0.5097], ["H", "4a", 0.2505, 0.4849, 0.7813], ["S", "4a", 0.1444, 0.9819, 0.6817], ["S", "4a", 0.178, 0.4962, 0.4661], ["O", "4a", 0.0973, 0.1612, 0.6428], ["O", "4a", 0.1045, 0.9961, 0.2088], ["O", "4a", 0.0972, 0.7705, 0.657], ["O", "4a", 0.0865, 0.6497, 0.4262], ["O", "4a", 0.1241, 0.27, 0.4538], ["O", "4a", 0.1365, 0.5538, 0.5231]], "relaxed_in": "r²SCAN+rVV10", "starting_structure": "a measured one from the Crystallography Open Database"}, "ground_state": {"method": "r²SCAN+rVV10", "program": "dft", "energy_above_hull_meV_per_atom": 58, "magnetic_order": "none"}, "notes_on_the_results": {"notes": ["By Löwdin's projections, N1's p orbital along the axis of Vzz holds 1.36 electrons, and the two across it 1.43 each on average; N2's p orbital along the axis of Vzz holds 1.74 electrons, and the two across it 1.30 each on average. These counts move charge from anions to cations, so they compare only between sites with like neighbours, and to about 0.03 electron. In our tests such counts followed large changes of a gradient, but not always those of about 10%."]}, "run_times": {"this_property": ["r²SCAN+rVV10 single point with electric field gradients (64 atoms, 48 k-points): 55 s on 16 vCPUs (Intel Xeon).", "r²SCAN+rVV10 single point (64 atoms, 48 k-points): 85 s on 16 vCPUs (AMD EPYC).", "Together these used 37 vCPU-minutes."]}}